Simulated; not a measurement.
{"formula": "CdGaON", "space_group": "Pca2_1", "property": "Seebeck coefficient against doping and temperature", "of": {"carriers": "electrons"}, "method": {"name": "Boltzmann equation at a constant relaxation time, on HSE06's bands with spin–orbit coupling, as our own script fitted them to its levels and r²SCAN's", "program": "The DFT code and BoltzTraP2 26.3.1", "known_error": "In our tests on 16 doped crystals with gaps under 1 eV in r²SCAN, it missed 66 measured coefficients by 20 μV/K in the median, and nine in ten by under 70."}, "notes": ["BoltzTraP2 interpolated the bands from 163 k-points that symmetry leaves distinct, and misses further points near the edges by about 1 meV.", "Each mass is that of one parabolic band with as many electrons and the same conductivity or Seebeck coefficient.", "The values without an axis are for grains of all orientations side by side.", "While one sign of carrier conducts, the coefficient depends on how the relaxation time changes with energy, and not on its length. The second set of values has scattering in proportion to the density of states, which in doped crystals missed measurements by more, nearly always falling short, and sometimes had the wrong sign.", "The highest power factor is sought among the dopings of 10¹⁷ to 10²¹ per cm³ that give the coefficient the carriers' own sign, and leave the Fermi level within 0.5 eV of the gap.", "Doping only moves the Fermi level in the static crystal's bands, which is crude at 10²¹ per cm³. Phonon drag and polarons are left out, and whether the crystal can be so doped or so heated isn't calculated.", "The remaining notes are on the crystal's structure and ground state.", "The gap of an oxide of Zn, Cd, In or tetravalent Sn in r²SCAN is often half the real one."], "caution": "Some of these results are doubtful; see the notes after them.", "structure": {"cell": {"a": 5.803, "b": 6.92, "c": 5.347}, "sites": [["Cd", "4a", 0.0711, 0.1448, 0], ["Ga", "4a", 0.0909, 0.6051, 0.0097], ["O", "4a", 0.0479, 0.1516, 0.4268], ["N", "4a", 0.1042, 0.5937, 0.3694]], "relaxed_in": "r²SCAN", "starting_structure": "a calculated one from the Open Quantum Materials Database"}, "values": {"net_doping_per_cm3": [1e+18, 1e+19, 1e+20, 1e+21], "seebeck_coefficient_microvolt_per_K": {"300 K": [-282, -113, -31, null], "600 K": [-374, -188, -61, null], "900 K": [-430, -238, -89, null]}, "seebeck_coefficient_with_scattering_by_density_of_states_microvolt_per_K": {"300 K": [-232, -76, -12, null], "600 K": [-319, -138, -26, null], "900 K": [-371, -182, -43, null]}, "seebeck_coefficient_by_axis_microvolt_per_K": {"a": {"300 K": [-282, -113, -30, null], "600 K": [-373, -186, -59, null], "900 K": [-428, -237, -87, null]}, "b": {"300 K": [-284, -115, -32, null], "600 K": [-376, -190, -63, null], "900 K": [-433, -242, -93, null]}, "c": {"300 K": [-282, -113, -30, null], "600 K": [-372, -186, -59, null], "900 K": [-428, -236, -87, null]}}, "conductivity_over_relaxation_time_1e18_per_ohm_m_s": {"300 K": [0.14, 1.3, 11, null], "600 K": [0.13, 1.3, 10, null], "900 K": [0.12, 1.2, 10, null]}, "conductivity_over_relaxation_time_by_axis_1e18_per_ohm_m_s": {"a": {"300 K": [0.15, 1.4, 11, null], "600 K": [0.14, 1.3, 11, null], "900 K": [0.13, 1.2, 10, null]}, "b": {"300 K": [0.15, 1.4, 12, null], "600 K": [0.14, 1.3, 12, null], "900 K": [0.13, 1.3, 11, null]}, "c": {"300 K": [0.13, 1.2, 9.5, null], "600 K": [0.12, 1.2, 9.3, null], "900 K": [0.11, 1.1, 9.0, null]}}, "undoped_seebeck_coefficient_microvolt_per_K": {"900 K": -693}, "undoped_seebeck_coefficient_with_scattering_by_density_of_states_microvolt_per_K": {"900 K": -905}, "undoped_seebeck_coefficient_by_axis_microvolt_per_K": {"a": {"900 K": -642}, "b": {"900 K": -904}, "c": {"900 K": -542}}, "undoped_conductivity_over_relaxation_time_1e18_per_ohm_m_s": {"900 K": 0.00026}, "undoped_conductivity_over_relaxation_time_by_axis_1e18_per_ohm_m_s": {"a": {"900 K": 0.00027}, "b": {"900 K": 0.00025}, "c": {"900 K": 0.00026}}, "undoped_carriers_of_each_sign_per_cm3": {"900 K": 1800000000000000.0}, "fermi_level_above_the_conduction_band_bottom_eV": {"300 K": [-0.02, 0.08, 0.35, null], "600 K": [-0.09, 0.05, 0.34, null], "900 K": [-0.19, 0.0, 0.32, null]}, "conductivity_mass_in_electron_masses": {"300 K": [0.2, 0.21, 0.26, null], "600 K": [0.21, 0.22, 0.27, null], "900 K": [0.23, 0.23, 0.28, null]}, "seebeck_mass_in_electron_masses": {"300 K": [0.19, 0.19, 0.22, null], "600 K": [0.2, 0.2, 0.22, null], "900 K": [0.2, 0.21, 0.23, null]}, "highest_power_factor_over_relaxation_time_1e10_W_per_m_K2_s": {"300 K": 1.8, "600 K": 4.8, "900 K": 8.7}, "doping_at_that_power_factor_per_cm3": {"300 K": 7e+18, "600 K": 2e+19, "900 K": 4e+19}, "seebeck_coefficient_at_that_power_factor_microvolt_per_K": {"300 K": -132, "600 K": -132, "900 K": -134}, "gap_of_these_bands_eV": 1.64}, "ground_state": {"method": "r²SCAN", "program": "dft", "energy_above_hull_meV_per_atom": 51, "magnetic_order": "none"}, "notes_on_the_results": {"notes": ["The bands are r²SCAN's, corrected by a fit to HSE06's own levels at 38 k-points. Near the edges the fit misses a point that is left out of it by about 6 meV, on average.", "The bands have a gap of 1.64 eV, against a gap of 0.86 eV in r²SCAN with spin–orbit coupling.", "Within 0.3 eV of their bottom, the conduction bands have minima at Γ (one valley).", "The undoped values hang on the gap, and the coefficient above all on the assumption that electrons and holes have the same relaxation time. At 900 K they hold only for a perfect crystal, since a real one's defects can outnumber so few carriers. At 900 K the coefficient can be tens of μV/K off, since the sums count no state over 18 kT from the Fermi level. At 300 and 600 K the gap is too wide for the sums to give them.", "A null Seebeck coefficient at one doping is where the Fermi level would lie over 0.5 eV beyond the gap, which wasn't calculated."]}, "run_times": {"this_property": ["r²SCAN+SOC single point with band energies, 5 runs (16 atoms, 96 k-points): from 23 s (bands at 9 k-points) to 47 s (bands at 80 k-points) on 16 vCPUs (AMD EPYC), summing to 2.8 min.", "Gaussian-process model of a hybrid's correction to the bands, 3 runs: 1 to 2 s each on 4 vCPUs (Intel Xeon), summing to 4 s.", "HSE06+SOC single point with band energies, 4 runs (16 atoms, 3×3×3 k-mesh, light settings): from 65 s (bands at 6 k-points) to 96 s (bands at 9 k-points) on 32 vCPUs (AMD EPYC), summing to 5.7 min.", "BoltzTraP2, band interpolation and Boltzmann transport (16 atoms, 14 bands, 163 irreducible k-points): 11 s on 4 vCPUs (Intel Xeon).", "BoltzTraP2, band interpolation and search for valleys (16 atoms, 14 bands, 163 irreducible k-points): 8 s on 4 vCPUs (Intel Xeon).", "Together these used 3.8 vCPU-hours."]}}